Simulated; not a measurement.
{"formula": "Cs3Cd4F12", "space_group": "Im-3m", "property": "Bader charges", "method": {"name": "r²SCAN, with Bader's analysis of the density", "program": "our DFT code", "known_error": "In our tests on over 100 crystals, our DFT code's and VASP's mean charges of an element differed by 0.01 e in the median, and by about 0.3 e at most, in perchlorates, where our DFT code's match a calculation with all the electrons."}, "notes": ["A Bader charge is not an oxidation state: in a salt it's usually smaller, and in an alloy it also counts how the atoms share the space.", "Our own script averages the atoms' charges, and gives any maximum of the density on a bond between two like atoms of a non-metal or metalloid to those atoms.", "Electrons between the atoms, as in an electride, count as an atom's unless the density has a maximum there."], "caution": "The crystal's structure or ground state is in some doubt; see the notes after the results.", "structure": {"cell": {"a": 8.837}, "sites": [["Cs", "6b", 0, 0.5, 0.5], ["Cd", "8c", 0.25, 0.25, 0.25], ["F", "24h", 0, 0.2557, 0.2557]], "relaxed_in": "r²SCAN", "starting_structure": "a calculated one from the Alexandria database"}, "values": {"mean_charges_e": {"Cs": 0.92, "Cd": 1.56, "F": -0.75}, "mean_basin_volumes_Å3": {"Cs": 30.4, "Cd": 13.8, "F": 15.0}}, "ground_state": {"method": "r²SCAN", "program": "our DFT code", "energy_above_hull_meV_per_atom": 27, "magnetic_order": "none"}, "notes_on_the_results": {"notes": ["The basins leave out 5% of the cell, where the density is under 0.001 electrons per bohr³.", "The remaining notes are on the crystal's structure and ground state.", "By the formula's charges, its anions' p bands have holes, which r²SCAN tends to spread too far. A real crystal would probably trap those, on single anions or between two, and so have a gap."]}, "run_times": {"this_property": ["Our DFT code, r²SCAN single point with Bader charges (19 atoms, 7×7×7 k-mesh): 36 s on 4 vCPUs (Intel Xeon)."]}}